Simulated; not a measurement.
{"formula": "Na2Ti3O7", "space_group": "P2_1/m", "property": "the optical frequencies, with the atoms that move in each", "method": {"name": "lattice dynamics at Γ, starting from the crystal as relaxed in vdW-DF2", "program": "VASP 6.6.1", "run_in": "vdW-DF2", "as_run": ["VASP calculated the vibrations at Γ from displacements in vdW-DF2, for the relaxed crystal."], "in_general": "The harmonic frequencies at the zone centre of the primitive cell are calculated in the ground state's own method and magnetic order, for a metal or an insulator. They leave out the longitudinal shift, anharmonicity and the rest of the zone, so they can't show that a crystal is stable. Against 15 or more crystals' measurements, r²SCAN's and HSE06's highest frequency was typically 2 or 3% off, more if soft. Our DFT code gives the force constants, or VASP the forces on displaced atoms, from which our own scripts take them. The scripts impose the crystal's symmetry and the acoustic sum rule, and find the modes."}, "notes": ["VASP calculated the vibrations at Γ from displacements in vdW-DF2, for the relaxed crystal."], "structure": {"cell": {"a": 8.724, "b": 3.839, "c": 9.382, "beta": 101.87}, "sites": [["Na", "2e", 0.0001, 0.25, 0.1549], ["Na", "2e", 0.1825, 0.25, 0.5991], ["Ti", "2e", 0.533, 0.25, 0.2792], ["Ti", "2e", 0.65, 0.25, 0.9849], ["Ti", "2e", 0.7496, 0.25, 0.6718], ["O", "2e", 0.3057, 0.25, 0.3189], ["O", "2e", 0.415, 0.25, 0.045], ["O", "2e", 0.5137, 0.25, 0.7522], ["O", "2e", 0.6553, 0.25, 0.4595], ["O", "2e", 0.7209, 0.25, 0.1862], ["O", "2e", 0.8264, 0.25, 0.9093], ["O", "2e", 0.946, 0.25, 0.657]], "relaxed_in": "vdW-DF2", "starting_structure": "a measured one from the Crystallography Open Database"}, "values": {"lowest_optical_vibration_at_Γ_in_cm⁻¹": 56, "highest_vibration_at_Γ_without_the_longitudinal_shift_in_cm⁻¹": 852}, "notes_on_the_results": {"notes": ["Optical vibrations at Γ in cm⁻¹, each with the element that has the largest share of its kinetic energy: 56 (85% Na), 58 (88% Na), 94 (36% Na), 99 (67% Ti), 104 (86% Na), 109 (74% Na), 112 (53% Na), 113 (76% Na), 128 (71% Na), 137 (54% O), 139 (42% Na), 142 (48% Ti), 145 (71% Na), 158 (37% Na), 161 (74% Ti), 174 (47% O), 182 (66% Ti), 183 (71% Ti), 185 (56% Na), 201 (65% O), 203 (56% O), 209 (51% Na), 210 (76% O), 213 (52% Na), 213 (83% O), 239 (65% O), 245 (38% Na), 245 (64% O), 248 (71% O), 259 (55% Ti), 261 (53% Ti), 264 (79% O), 265 (74% O), 265 (72% O), 272 (86% O), 275 (69% O), 280 (39% Ti), 285 (72% O), 289 (48% O), 297 (66% O), 305 (84% O), 307 (59% O), 332 (82% O), 345 (87% O), 352 (90% O), 367 (89% O), 374 (60% O), 396 (90% O), 415 (87% O), 428 (91% O), 437 (95% O), 447 (87% O), 457 (81% O), 469 (84% O), 475 (94% O), 501 (68% O), 519 (83% O), 527 (73% O), 535 (97% O), 579 (99% O), 603 (99% O), 623 (68% O), 642 (70% O), 678 (89% O), 699 (89% O), 774 (79% O), 785 (80% O), 840 (77% O), 852 (82% O). In a polar crystal these are the transverse frequencies.", "Each element's frequency in cm⁻¹, if one of its atoms moved in every primitive cell, all in step, with the other atoms held, as a root mean square over sites and directions: Na 163, Ti 328 and O 436. That leaves out the forces between an atom and its own copies, the nearest 3.8 Å away, so an atom that moved alone could be far faster. The root mean square of all the frequencies at Γ, with the three acoustic ones as zero, is 377 cm⁻¹."]}, "run_times": {"this_calculation": ["VASP, vdW-DF2 forces in one displaced cell for Γ phonons, 48 runs (24 atoms, 48 k-points): 3.7 to 9.7 min each on 16 vCPUs, summing to 4.9 h."]}}